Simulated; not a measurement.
{"formula": "ZnSiAs2", "space_group": "I-42d", "property": "relaxed structure and ground state", "method": {"name": "r²SCAN+D4", "program": "dft", "in_general": "The crystal is relaxed with density functional theory in a plane-wave PAW code, using r²SCAN+D4, with spin. That is r²SCAN, a meta-GGA functional, with the D4 correction for dispersion forces. DFT starts from a learned potential's guess (PET-MAD or PET-OMat) where that lies near the starting structure, and from the starting structure too where the guess goes far. A few collinear magnetic orders are tried wherever a moment survives, and the relaxation keeps the starting symmetry unless such an order lowers it. All this is at 0 K, for perfectly ordered crystals, without zero-point energy, spin–orbit coupling or a Hubbard U. D4 adds an attraction between pairs of atoms, whose strength goes by their elements, their numbers of neighbours and their estimated charges, and a term for triples. For many elements the pairs' strength can change abruptly with the number of neighbours, which put steps of up to 40 meV per atom in the energies of their measured crystals as we scaled the cells. Such steps turned up with Be, Na, Mg, K, Ca, Cr, Mn, Fe, Co, Ni, Rb, Sr, Tc, Ru, Pd, In, Sn, Cs, Ba, Eu, Re, Os, Tl and Pb, though seldom with some of them. Smaller ones, of up to about 7 meV per atom, also turned up with some of the other elements, most often Mo and W."}, "structure": {"cell": {"a": 5.584, "c": 10.888}, "sites": [["Zn", "4a", 0, 0, 0], ["Si", "4b", 0, 0, 0.5], ["As", "8d", 0.2625, 0.25, 0.125]], "relaxed_in": "r²SCAN+D4", "starting_structure": "a calculated one from the Materials Project", "before_relaxation": {"space_group": "I-42d", "cell": {"a": 5.607, "c": 10.939}, "sites": [["Zn", "4a", 0, 0, 0], ["Si", "4b", 0, 0, 0.5], ["As", "8d", 0.2628, 0.25, 0.125]]}}, "values": {"volume_Å3_per_atom": 21.22, "density_g_per_cm3": 4.76, "formation_energy_eV_per_atom": -0.278, "band_gap_eV": 1.41, "least_direct_gap_eV": 1.41, "magnetic_order": "none"}, "notes_on_the_results": {"notes": ["Relaxed ZnSiAs₂: space group I-42d, 8 atoms in the primitive cell, 21.22 Å³ per atom, 4.76 g/cm³", "Neighbours: Zn has 4 As at 2.44 Å [ZnAs₄ tetrahedron]. Si has 4 As at 2.36 Å [SiAs₄ tetrahedron]. As has 2 Si at 2.36 Å and 2 Zn at 2.44 Å. The shortest Zn–Zn distance is 3.90 Å, Zn–Si 3.90 Å and Si–Si 3.90 Å.", "Formation energy: −0.278 eV per atom, from hcp Zn (space group P6_3/mmc), Si (space group Fd-3m) and grey As (space group R-3m).", "Magnetism: no moments survive from a start with parallel spins.", "Band gap (r²SCAN+D4): 1.41 eV, direct, at Γ."]}, "run_times": {"this_calculation": ["r²SCAN+D4 single point, 2 runs (8 atoms): 14 s (245 k-points) and 24 s (75 k-points, spin-polarised) on 4 vCPUs.", "r²SCAN+D4 relaxation (8 atoms, 75 k-points, 4 steps): 25 s on 4 vCPUs (Intel Xeon).", "r²SCAN+D4 single point with band energies, 2 runs (8 atoms, 75 k-points): 6 s (bands at 11 k-points) and 25 s (bands at 61 k-points) on 4 vCPUs.", "Together these used 6.3 vCPU-minutes."]}}